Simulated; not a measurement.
{"formula": "HfPd5Ag2", "space_group": "I4/mmm", "property": "electric field gradients and quadrupole couplings", "method": {"name": "r²SCAN", "program": "our DFT code", "known_error": "In our tests on 74 crystals, 83 quadrupole couplings of various elements lay typically 10% from the measured ones, and within 25% four times in five, though small ones can be far off."}, "notes": ["The gradients are for atoms at rest. Vzz is the tensor's principal value of largest size. A coupling is the size of eQVzz/h, for the isotope's tabulated quadrupole moment Q (Stone, IAEA, INDC(NDS)-0833, 2021). A site's number counts its element's sites in the structure's order.", "Spin–orbit coupling is left out, which can move the gradients at and beside Hf. In our tests it moved some heavy elements' by next to nothing, and Bi's in Bi₂Se₃ by over half."], "caution": "Some of these results are doubtful; see the notes after them.", "structure": {"cell": {"a": 4.06, "c": 15.486}, "sites": [["Hf", "2a", 0, 0, 0], ["Pd", "2b", 0, 0, 0.5], ["Pd", "8g", 0, 0.5, 0.1217], ["Ag", "4e", 0, 0, 0.2515]], "relaxed_in": "r²SCAN", "starting_structure": "a calculated one from the Alexandria database"}, "values": {"sites": {"Hf": {"Vzz_1e21_V_per_m2": -1.98, "asymmetry": 0.0, "Vzz_axis": "along c", "isotope": "177Hf", "quadrupole_coupling_size_MHz": 161, "highest_NQR_line_MHz": 34.6}, "Pd1": {"Vzz_1e21_V_per_m2": -8.85, "asymmetry": 0.0, "isotope": "105Pd", "quadrupole_coupling_size_MHz": 141, "highest_NQR_line_MHz": 42.4}, "Pd2": {"Vzz_1e21_V_per_m2": -7.23, "asymmetry": 0.2, "isotope": "105Pd", "quadrupole_coupling_size_MHz": 115, "highest_NQR_line_MHz": 34.4}, "Ag": {"Vzz_1e21_V_per_m2": -0.75, "asymmetry": 0.0}}}, "ground_state": {"method": "r²SCAN", "program": "our DFT code", "energy_above_hull_meV_per_atom": 0, "magnetic_order": "none"}, "notes_on_the_results": {"notes": ["The gradient at Pd1 and Pd2 is what is left of large parts that cancel. In our repeats of gradients over 0.3 × 10²¹ V/m² that passed our other checks, our DFT code's and VASP's sizes differed by over a quarter at 3 of 36 sites of Pd and 12 of 55 of Pt.", "At Pd1, Pd2 and Ag, a coarser mesh of k-points may change the gradient by up to a quarter, or by 0.04 × 10²¹ V/m² where it is small."]}, "run_times": {"this_property": ["Our DFT code, r²SCAN single point with electric field gradients (8 atoms, 3,087 k-points): 18 s on 16 vCPUs (AMD EPYC).", "Our DFT code, r²SCAN single point with electric field gradients (8 atoms, 1,728 k-points): 51 s on 4 vCPUs (AMD EPYC).", "Together these used 8.2 vCPU-minutes."]}}